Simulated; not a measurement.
{"formula": "Cr2VS4", "space_group": "C2/m", "property": "dielectric response", "method": {"name": "r²SCAN finite displacements for the vibrations and the Born charges, by forces and Berry phases, and HSE06 perturbation theory for the electronic permittivity, at 0 K, in its magnetic order and averaged over that order's domains", "program": "dft", "known_error": "In our tests of this method on magnetic insulators in which HSE06 gave a value, most of them with a U, the electronic permittivity was typically 5% from the measured one (12 crystals, whose mean errors reached 10%), and the static one typically 7% (15, many measured at room temperature, whose mean errors reached 21%)."}, "notes": ["Perturbation theory here doesn't take r²SCAN with spin, so the electronic permittivity is HSE06's, on the same structure.", "The indices and the reflectance, at normal incidence, hold well below the gap and above the vibrations, and the polarisability is by Clausius and Mossotti's relation. A single permittivity is a mean over directions, and the single index and the reflectance follow from the mean electronic permittivity. The principal indices are listed lowest first, and the birefringence is their spread.", "Tensors have x along a and y in the plane of a and b, and a Born tensor is that of the atom at its site's listed position, with a row for each direction of the field. An element's sites are numbered in the structure's order.", "The listed frequencies are harmonic, at Γ and transverse, with each degenerate set given once. Stability away from Γ wasn't calculated.", "The remaining notes are on the crystal's structure and ground state.", "r²SCAN can choose the wrong magnetic order, or give one to a crystal that really has none."], "caution": "Some of these results are doubtful; see the notes after them.", "values": {"static_permittivity": 11.4, "electronic_permittivity": 8.89, "ionic_permittivity": 2.47, "refractive_index": 2.98, "principal_refractive_indices": [2.912, 2.987, 3.044], "birefringence": 0.132, "reflectance_below_the_gap": 0.248, "electronic_polarisability_Å3_per_formula_unit": 20.3, "static_permittivity_tensor": [[10.7, 0, -0.3], [0, 12.1, 0], [-0.3, 0, 11.3]], "electronic_permittivity_tensor": [[8.48, 0, -0.01], [0, 9.26, 0], [-0.01, 0, 8.92]], "born_charges_e": [{"site": "Cr", "mean": 2.56, "tensor": [[2.28, 0, -0.29], [0, 2.75, 0], [-0.33, 0, 2.64]]}, {"site": "V", "mean": 0.63, "tensor": [[1.17, 0, 0.52], [0, 0.54, 0], [0.52, 0, 0.18]]}, {"site": "S1", "mean": -1.34, "tensor": [[-1.1, 0, -0.05], [0, -1.19, 0], [0.23, 0, -1.72]]}, {"site": "S2", "mean": -1.53, "tensor": [[-1.77, 0, 0.08], [0, -1.82, 0], [-0.16, 0, -1.01]]}], "infrared_active_frequencies_cm-1": [181, 195, 219, 259, 289, 324, 340, 349, 381], "permittivity_that_each_adds": [0.28, 0.07, 0.23, 0.38, 0.12, 0.17, 0.55, 0.37, 0.3], "other_optical_frequencies_cm-1": [165, 175, 208, 277, 282, 301, 326, 342, 373], "highest_polar_longitudinal_frequency_cm-1": 402}, "structure": {"cell": {"a": 12.825, "b": 3.415, "c": 6.045, "beta": 117.54}, "sites": [["Cr", "4i", 0.2569, 0, 0.2724], ["V", "2a", 0, 0, 0], ["S", "4i", 0.128, 0, 0.4556], ["S", "4i", 0.3661, 0, 0.0309]], "relaxed_in": "r²SCAN", "starting_structure": "a calculated one from the Alexandria database"}, "ground_state": {"method": "r²SCAN", "program": "dft", "energy_above_hull_meV_per_atom": 0, "magnetic_order": "antiferromagnetic"}, "notes_on_the_results": {"notes": ["Of the 2.47 that the ions add to the mean permittivity, 0.55 comes from the vibration at 340 cm⁻¹ (kinetic energy 58% S and 39% Cr), 0.38 from that at 259 cm⁻¹ (73% S, 17% Cr and 10% V) and 0.37 from that at 349 cm⁻¹ (69% S, 19% Cr and 12% V). The lowest vibration that adds 0.1 or more is at 181 cm⁻¹ (52% V, 24% Cr and 23% S), and adds 0.28. The polar vibrations' mean frequency, weighted by what each adds and taken over inverse squares, is 270 cm⁻¹.", "The lowest optical vibration's kinetic energy is 64% Cr and 36% S, and the highest one's 69% S and 23% Cr.", "Where the gap without exact exchange is narrow or closed, as it is here, HSE06's electronic permittivity can be far off.", "Whether it has a gap depends on its magnetic state, since it is a metal in at least one other that was tried.", "The structure's symmetry forbids piezoelectricity.", "For comparison, the crystal was relaxed again and calculated wholly in PBEsol, with a U of 2.8 eV on Cr and 2.4 eV on V. Its volume there is 0.4% smaller. Its gap on the k-mesh is then 0.71 eV. That gives a mean electronic permittivity of 12.02 and a static one of 14.0, with the lowest vibration at 160 cm⁻¹. That relaxation, and any run in PBEsol with phonons or Berry phases, count in this record's times, but not in its values.", "The remaining notes are on the crystal's structure and ground state.", "Learned potentials relaxed some other structures of this formula and put them higher, and DFT didn't calculate them, so one may still be lower.", "In its magnetic order, a distortion strains the crystal by up to 0.3% and shifts atoms by up to 0.04 Å, which is averaged out in the structure that is given.", "Without a U, the gap in r²SCAN of a compound with moments on an open d shell can be several times too narrow."]}, "run_times": {"this_property": ["r²SCAN finite-difference Γ-point phonons with their ground state (14 atoms, 180 k-points, spin-polarised): 8.0 min on 16 vCPUs (AMD EPYC).", "r²SCAN single point with Berry-phase polarisation, 22 runs (14 atoms, 6×6×6 k-mesh, spin-polarised): 17 to 66 s each on 16 vCPUs, summing to 15 min.", "HSE06 single point (14 atoms, 48 k-points, spin-polarised): 40 s on 16 vCPUs (AMD EPYC).", "HSE06 DFPT permittivity and Born charges with their ground state (14 atoms, 48 k-points, further k-points of its own for the field's response, spin-polarised): 8.3 min on 32 vCPUs (AMD EPYC).", "PBEsol+U single point (14 atoms, 48 k-points, spin-polarised): 17 s on 4 vCPUs (AMD EPYC).", "PBEsol+U single point, 2 runs (14 atoms, spin-polarised): 13 s (180 k-points) and 14 s (192 k-points) on 16 vCPUs (AMD EPYC).", "PBEsol+U relaxation (14 atoms, 100 k-points, spin-polarised, 5 steps): 14 s on 16 vCPUs (AMD EPYC).", "PBEsol+U single point with band energies, 2 runs (14 atoms, 180 k-points, spin-polarised): 12 s (bands at 22 k-points) and 27 s (bands at 260 k-points) on 16 vCPUs (AMD EPYC).", "PBEsol+U DFPT Γ-point phonons, permittivity and Born charges with their ground state (14 atoms, 180 k-points, further k-points of its own for the field's response, spin-polarised): 3.7 min on 16 vCPUs (AMD EPYC).", "Together these used 12 vCPU-hours."]}}